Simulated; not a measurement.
{"film": "amorphous Ga–Zn oxide (Ga:Zn = 1:5)", "defect": "an oxygen vacancy", "series": "Oxygen vacancies in amorphous Ga–Zn oxide (Ga:Zn = 1:5), from site to site", "method": "Plane-wave PAW DFT in our DFT code, at the one k-point (¼, ¼, ¼) and at the film's own fixed lattice. r²SCAN found the structures, with the middle of a smooth cutoff at 330 eV in the searches and then at 540 eV. HSE06, DD-PBE0 and HISS are single points at those structures, at 510 eV. DD-PBE0 has 1/ε∞ = 0.288 of exact exchange, by the film's calculated ε∞, and HISS is a double range-separated hybrid. An even number of electrons was relaxed without spin, and then tested for a lower magnetic state in r²SCAN, but in the hybrids only at saddles with a narrow gap. \"HSE06, relaxed\" is no single point, but has each structure converged again in HSE06. At each charge DFT relaxed starting structures about the site, and for a full shell that stayed there a learned potential proposed more. The lowest form at the site was taken, which needn't be the lowest in the cell. Where hops were searched, it then settled, step by step, into any lower minimum that it reaches with its electrons kept, either over less than 0.2 eV or, if that minimum is no hop away, by a way no higher than its lowest hop. Values are for the settled form unless they say otherwise. A vacancy lies at that O site of the perfect film which is left over when all O are matched to those by the least movement, so it can move while trapped electrons stay on some of the same metals. An ionised one often settles at another site, and its main level then includes that move. Annealing, which wasn't done, would let an ionised one find lower sites and the glass close up further about it, and so raise its levels. A formation energy has the Fermi level at the conduction edge, counts O from ½O₂ and H from ½H₂ at rest, and has Kumagai and Oba's correction for a charge's images. A level (q/q′) is the Fermi level at which those charges tie. Levels are counted from the same method's conduction edge in the perfect cell, with its atoms at rest, so a negative one is in the gap and a positive one in the band. That edge is at Γ, from a 2×2×2 mesh. Electrons that spread over more than a quarter of the atoms are the band's, and give no value. Atoms' shares and charges, lengths and harmonic wavenumbers are r²SCAN's. A free energy adds the ideal gas and three modes for each atom that comes or goes, and no other change in the film's vibrations or edges. To see whether the glass itself had relaxed, each full shell's form was undone, with any missing O put back in the best of up to 25 holes. A form one hop away wasn't, and may include such a gain. It's the end of one of the lowest few hops, and others may end lower. In, Ga and Zn count as bonded to O within 2.65, 2.35 and 2.5 Å, and to H within 2.45, 2.2 and 2.25. A bond to O is broken or made if it passes that by 0.15 Å on both sides. Coordinates are in Å from the O, the vacant site, the H or the middle of two H.", "film's_making": "The film is modelled by 7 cubic, periodic and stoichiometric cells of 150 atoms, with no surface and no hydrogen of their own. A learned potential cooled each from a melt, at 30 K/ps from 1,900 to 700 K, at no pressure. Most compositions were cooled more slowly, but those like this one then tend to crystallise. 1 more of this film's cells was dropped for beginning to crystallise. r²SCAN relaxed the cells to zero pressure, though a cube keeps a shear stress of about 1 GPa, and aged them: it put a vacancy (neutral, and +2) or a proton at each O, or a hydride beside each metal atom, relaxed, undid that and relaxed again, and kept any form that was over 0.04 eV lower with no O–O or metal–metal bond. A wider search can still find lower ones. A sputtered or ALD film isn't made so, and its structure may differ.", "known_errors": "At 34 sites r²SCAN's search was repeated with twice the effort and another seed. Of their 60 forms, 49 kept their energy within 0.05 eV. Seven came out lower, by up to 0.4 eV (about 30% of r²SCAN's gap), and four higher, by up to 0.75. Forms in five compositions were relaxed again in cells eight times as large, in r²SCAN at the lower cutoff and with no new search. Some bare vacancies then gave their electrons to the band, and fell by 0.4 to 1.5 eV (30% of r²SCAN's gap or more), so the small cell can hold forms that a film wouldn't. They were all three neutral ones whose filled level lay within 0.3 eV of the conduction edge, three of 13 from there to 0.7, and seven of nine at +1 within 0.6, but none of 13 deeper forms. With electrons kept at the defect, 39 levels moved by 0.05 eV (root mean square; 4% of that gap), and 81 formation energies by 0.06, but 20 others, in which more than five atoms move over 0.5 Å, by 0.18 (15%). At the same structures, 16 r²SCAN levels differed in VASP by 0.04 eV, and 40 formation energies by 0.07 (root mean squares; 3 and 5% of the gap). From each method's conduction edge, 29 levels lay on average 0.57 eV higher in r²SCAN than in the RPA with G₀W₀'s edge, and 0.40 higher in HSE06 (19 and 14% of G₀W₀'s gap). DD-PBE0's and HISS's differed from the RPA's by 2 and 5% of it (root mean squares), though their gaps are 17% wider. Where the ionised vacancy barely stays at its site, how far it settles depends on the search. ", "lab_check": "We found no measured thermodynamic level or formation energy of this defect in an amorphous film, so those and their trends with composition are unchecked. In crystalline ZnO, each method makes the vacancy deep, with no stable +1 charge, as is observed. Its filled level's depth there was 32% (1.0 eV) less than its absorption peak's energy in HSE06, which misses our bar of 0.8 eV, and 9 to 11% less in DD-PBE0 and HISS. With no bar set, 53 neutral vacancies' filled levels in amorphous InGaZnO₄ were compared with the mean optical depths of states in two sorts of transistor, which were put down to vacancies only by comparison with DFT. On average HSE06's were 17 and 31% too shallow, DD-PBE0's 36 and 13% too deep, and HISS's within 15%. HSE06's gap of amorphous InGaZnO₄ is 21% under measured ones, and DD-PBE0's and HISS's are 8 to 9% over.", "cell": {"atoms": "Ga12 Zn60 O78", "side_Å": 12.43, "film's_density_g/cm³": 5.27}, "site": "cell 1, site 107 (Zn4), an O that was chosen at random, apart from its cell's others", "that_O_in_the_perfect_film": {"its_metals_(and_how_many_O_each_has)": "Zn at 1.97 Å (4 O), Zn at 1.98 Å (4 O), Zn at 1.99 Å (4 O), Zn at 2.03 Å (4 O)", "Bader_charge_e": -1.31, "electron's_potential_energy_over_the_mean_at_O_eV": 0.14, "atoms_within_3.5_Å_xyz": "O 0.00 0.00 0.00; Zn -0.54 0.25 -1.87; Zn 1.02 1.69 -0.16; Zn -1.50 -1.09 0.71; Zn 1.06 -0.80 1.54; Zn 2.23 -0.84 -1.30; O -0.29 -2.36 1.60; O 2.25 -1.87 0.37; O -0.14 2.50 -1.59; O 2.70 0.99 -0.76; O 0.74 -0.80 -2.87; O 0.51 0.17 3.08; O -2.42 0.53 -1.92; O -2.58 0.03 1.92; Zn 0.86 -3.34 0.29"}, "cell's_gap_eV": {"r²SCAN": 1.38, "HSE06": 2.58, "DD-PBE0": 3.65, "HISS": 3.5, "HSE06, relaxed": 2.58}, "calculated_static_permittivity_in_the_correction": 11.1, "charges": [{"charge": "+2", "starting_structures": "27, of which 2 went to another place or bonding", "film's_change": {"furthest_move": "O by 0.90 Å", "move_over_0.5_Å": "2 O and 1 Zn", "bonds_broken": "1 Zn–O", "bonds_made": "4 Zn–O"}, "atoms_within_3.5_Å_xyz": "Zn 1.41 -0.65 1.42; Zn -0.48 0.51 -2.16; Zn -1.67 -1.35 0.87; Zn 1.31 2.03 -0.40; O 2.39 0.61 -0.04; O -0.12 -2.17 1.48; Zn 2.38 -0.85 -1.40; O -0.14 2.47 -1.54; O 0.58 0.21 2.91; O -2.33 0.56 -1.78; O 2.32 -1.97 0.23; O 0.80 -0.72 -2.86; O -2.53 0.05 1.86; Zn 0.91 -3.34 0.19; Zn -1.19 0.98 3.11", "formation_energy_eV": {"r²SCAN": 4.17, "HSE06": 4.6, "DD-PBE0": 5.59, "HISS": 5.71, "HSE06, relaxed": 4.62}, "of_which_the_images'_correction_in_r²SCAN_eV": 0.54, "a_lower_form_one_hop_away": {"hop": "the vacancy moves", "barrier_in_r²SCAN_eV": 0.27, "formation_energy_eV": {"r²SCAN": 3.78, "HSE06": 4.2, "DD-PBE0": 5.16, "HISS": 5.23, "HSE06, relaxed": 4.21}}}, {"charge": "+1", "starting_structures": "7, of which 1 gave electrons to the conduction band", "trapped_electrons": {"of_the_highest_filled_level": "Zn with 3 O has 14% (and gains 0.20 e), Zn with 4 O has 12% (and gains 0.20 e), Zn with 3 O has 5% (and gains 0.11 e), Zn with 4 O has 5% (and gains 0.04 e)", "closest_of_those_metals": "Zn–Zn at 2.81 Å, against 2.73 in the perfect film"}, "film's_change": {"furthest_move": "O by 0.90 Å", "move_over_0.5_Å": "2 O and 1 Zn", "bonds_broken": "1 Zn–O", "bonds_made": "2 Zn–O"}, "trapped_electrons'_Kohn–Sham_level_eV": {"r²SCAN": -0.25, "HSE06": -0.7, "DD-PBE0": -1.58, "HISS": -1.04, "HSE06, relaxed": -0.86}, "formation_energy_eV": {"r²SCAN": 4.25, "HSE06": 4.42, "DD-PBE0": 4.98, "HISS": 5.28, "HSE06, relaxed": 4.43}, "of_which_the_images'_correction_in_r²SCAN_eV": 0.15}, {"charge": "0", "starting_structures": "39, of which 1 gave electrons to the conduction band", "trapped_electrons": {"of_the_highest_filled_level": "Zn with 2 O has 15% (and gains 0.56 e), Zn with 3 O has 9% (and gains 0.26 e), Zn with 3 O has 8% (and gains 0.25 e), Zn with 3 O has 8% (and gains 0.23 e)", "closest_of_those_metals": "Zn–Zn at 2.53 Å, against 2.73 in the perfect film"}, "film's_change": {"furthest_move": "Zn by 0.57 Å", "move_over_0.5_Å": "1 Zn"}, "atoms_within_3.5_Å_xyz": "Zn -0.48 -0.02 -1.37; Zn 0.88 -0.65 1.32; Zn 1.04 1.64 -0.23; Zn -1.58 -1.14 0.71; Zn 2.30 -0.85 -1.38; O -0.30 -2.32 1.57; O 2.20 -1.82 0.31; O -0.10 2.51 -1.58; O 0.67 -0.76 -2.80; O -2.28 0.44 -1.90; O 2.73 0.99 -0.79; O 0.46 0.16 3.01; O -2.60 0.02 1.90; Zn -2.09 2.36 -1.32; Zn 0.86 -3.32 0.27", "trapped_electrons'_Kohn–Sham_level_eV": {"r²SCAN": -0.96, "HSE06": -1.72, "DD-PBE0": -2.68, "HISS": -2.26, "HSE06, relaxed": -1.63}, "formation_energy_eV": {"r²SCAN": 3.73, "HSE06": 3.61, "DD-PBE0": 3.72, "HISS": 4.1, "HSE06, relaxed": 3.6}, "a_lower_form_one_hop_away": {"hop": "the vacancy moves", "barrier_in_r²SCAN_eV": 1.43, "formation_energy_eV": {"r²SCAN": 3.64, "HSE06": 3.52, "DD-PBE0": 3.65, "HISS": 4.15, "HSE06, relaxed": 3.52}}}], "level_(+2/0)_from_the_conduction_edge_eV": {"r²SCAN": -0.22, "HSE06": -0.5, "DD-PBE0": -0.93, "HISS": -0.81, "HSE06, relaxed": -0.51}, "that_level_with_the_lower_forms_one_hop_away_eV": {"r²SCAN": -0.07, "HSE06": -0.34, "DD-PBE0": -0.76, "HISS": -0.54, "HSE06, relaxed": -0.35}, "stable_charge_at_the_conduction_edge,_before_any_hop": {"r²SCAN": "0", "HSE06": "0", "DD-PBE0": "0", "HISS": "0", "HSE06, relaxed": "0"}, "those_methods_agree_on_it": true, "levels_with_every_charge_at_the_chosen_site_eV": {"(+2/+1)": {"r²SCAN": 0.08, "HSE06": -0.18, "DD-PBE0": -0.61, "HISS": -0.43, "HSE06, relaxed": -0.18}, "(+1/0)": {"r²SCAN": -0.52, "HSE06": -0.81, "DD-PBE0": -1.26, "HISS": -1.18, "HSE06, relaxed": -0.83}}, "correlation_energy_U_there,_the_second_electron's_level_less_the_first's_eV": {"r²SCAN": -0.6, "HSE06": -0.63, "DD-PBE0": -0.65, "HISS": -0.75, "HSE06, relaxed": -0.64}, "notes": ["At charge +1, in r²SCAN, the highest filled level lies over the conduction edge or within 0.6 eV of it, so in a larger cell the band may take its electrons."], "note_on_the_runs": "A run of rough relaxations has up to four, with the time of all and the steps of the longest.", "run_times": ["rough r²SCAN relaxations of a search, in our DFT code, 26 runs (149 to 150 atoms): 51 to 718 s each on 4 vCPUs (AMD EPYC, Intel Xeon).", "relaxations with a learned potential, and not DFT, 2 runs (149 atoms): 4 s each on one shared H100.", "r²SCAN relaxation and single point, in our DFT code, 4 runs (149 to 150 atoms): 131 to 369 s each on 8 vCPUs (AMD EPYC, Intel Xeon).", "single points in HSE06, DD-PBE0, HISS, with the search for lower states, in our DFT code, 3 runs (149 atoms): 45 to 82 s each on one H100.", "HSE06 relaxation and single point, in our DFT code, 3 runs (149 atoms): 22 to 46 s each on one H100.", "the molecule O₂ in each method, in our DFT code (2 atoms): 270 s on 8 vCPUs (AMD EPYC).", "r²SCAN force constants by finite differences, in our DFT code (150 atoms): 406 s on 8 vCPUs (Intel Xeon).", "rough r²SCAN relaxations of a search, in our DFT code (150 atoms): 29 s on 8 vCPUs (AMD EPYC).", "single points in HSE06, DD-PBE0, HISS, with the search for lower states, in our DFT code (150 atoms): 35 s on one H200.", "HSE06 relaxation and single point, in our DFT code (150 atoms): 19 s on one H200.", "single points in r²SCAN, HSE06, DD-PBE0, HISS, with the search for lower states, in our DFT code (150 atoms): 97 s on one H200.", "single points in HSE06, with the search for lower states, in our DFT code (150 atoms): 37 s on one H200."]}